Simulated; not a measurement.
{"material": "amorphous SiO₂/largely crystalline HfO₂ with an oxide layer of Ba", "family": "dipole layers between amorphous silica and largely crystalline hafnia", "design": {"dopant": "Ba", "codopant": null, "share": 50}, "added_cations_1e14_per_cm2": {"Ba": 7.26}, "method": "Learned potentials made this structure. NEP89 quenched the two films, and PET-MAD relaxed them, and then, with every mass set to 25 u, melted the middle of the stack at 5000 K, held it at 3200 K for 4.5 ps, cooled it to 1400 K in 9 ps and then to 100 K, and relaxed it. r²SCAN at 500 eV (PAW, Γ point, dipole correction) then relaxed it for up to 12 steps, towards 0.12 eV/Å. Atoms tagged 0 stayed where the potentials put them, and those tagged 2 moved as one body. The undoped stacks' and crystalline oxides' values were calculated beforehand in the DFT code, with the same PAW files. A threshold shift is the vacuum step of a blank, which is the same stack with a layer of HfO₂, less this stack's.", "check_against_measurements": "This method missed its check: for six elements, differences between mean shifts were 0.32 V off, where 0.25 was allowed and predicting no change gives 0.44. That supports a large change's direction, and not its size. The other quantities are unchecked. No measured shift was compared for Ba.", "limits": "There is no silicon channel, gate metal or fixed charge, and the layer was put at the interface by hand. The potentials have no explicit long-range electrostatics. PET-MAD's energies favour large dipoles more than r²SCAN's do, so it probably exaggerates differences between layers. The slab's free faces can set its gap. The melt's height is fixed by an assumed volume for each oxide, which the added thickness mostly repeats.", "note": "This is one small glass. Its step scatters from glass to glass by 0.6 to 1.2 V, depending on the layer, so only the mean of many is a prediction. A state's shares are as the DFT code divides it among the atoms, and another division would give other shares.", "zero_of_the_shifts": "The blank only adds HfO₂ to HfO₂, which should shift nothing, yet its vacuum step lies 0.26 ± 0.05 V from that of the stack with no layer, for an unknown cause. So the zero of these shifts is unsure by about that much, and those from the blank were mostly more negative than the measured ones.", "threshold_shift_of_all_cells_V": {"mean": -1.329, "standard_error": 0.079, "cells": 126, "mean_from_the_stack_with_no_layer": -1.066}, "r2SCAN": {"vacuum_step_hafnia_less_silica_eV": -0.719, "slab_gap_eV": 3.829, "highest_filled_state_shares": {"O": 0.95, "Si": 0.0, "Hf": 0.03, "Ba": 0.01}, "lowest_empty_state_shares": {"O": 0.5, "Si": 0.0, "Hf": 0.5, "Ba": 0.0}, "threshold_shift_V": -1.058, "largest_force_left_eV_per_angstrom": 0.116, "dopants": {"Ba": {"effective_coordination_number": 5.34, "oxygen_bond_angstrom": 2.678, "share_of_its_oxygens_on_Si": 0.58, "share_of_its_oxygens_on_Hf": 0.58}}, "Si_O_Si_bridges": 41, "oxygens_on_one_Si": 14, "O_O_bonds": 0}, "structure_from_the_learned_potentials": {"cell_angstrom": [10.5, 10.5, 30.0], "elements": "O O Si O Si Si Si O O O O Si O O O O O O O Si O Si O Si O Si Si O O Si O Si O O O O O Si O O Si O Si Si O O Si O O O O Si Si O O O Si O Si O O O O O O O O Si O Si Si O O O O O Hf O O Hf Hf Hf O O Hf O O O O O Hf O O Hf Hf Hf Hf O O O O O Hf O Hf O O O Hf O O O O O O O Hf Hf Hf Hf Hf O Hf Hf O O O O O O Hf O O Hf O O O Hf O O Hf O O O Ba O Ba Ba O Ba O Ba O Ba Ba O O O Ba O", "tags": "1010111001001001011010101001001001000011101110100000010011100111011000101121211111112112222112121211112112212112222211111121211111112111122111111111111111111111", "positions_angstrom": [[3.664, 1.539, 10.022], [4.858, 1.587, 7.577], [5.178, 7.06, 9.351], [4.294, 5.002, 6.655], [10.253, 0.377, 12.848], [3.45, 2.503, 11.414], [4.948, 6.625, 14.751], [9.667, 4.363, 6.059], [8.791, 8.791, 8.203], [5.777, 7.98, 14.601], [9.619, 6.216, 7.723], [8.195, 3.984, 6.68], [4.904, 6.416, 10.766], [8.882, 0.385, 5.108], [7.023, 5.058, 6.324], [10.098, 3.602, 10.577], [2.601, 3.229, 5.843], [4.147, 1.737, 12.605], [4.049, 4.069, 11.445], [2.325, 1.642, 5.944], [0.885, 10.194, 11.97], [7.65, 1.052, 5.954], [3.467, 7.058, 15.318], [9.894, 7.629, 8.459], [5.161, 9.143, 11.957], [5.708, 5.776, 6.912], [1.197, 8.036, 6.183], [9.431, 6.776, 12.553], [0.794, 8.129, 7.781], [0.125, 5.529, 6.629], [5.874, 8.493, 9.471], [8.999, 10.402, 8.208], [2.305, 1.253, 7.547], [2.588, 6.495, 11.84], [0.942, 1.291, 5.202], [7.701, 0.554, 7.506], [5.988, 5.991, 8.499], [3.509, 1.893, 8.454], [6.818, 0.09, 10.533], [7.596, 8.009, 11.27], [3.938, 5.68, 11.853], [0.524, 9.231, 5.331], [6.351, 9.066, 10.919], [2.4, 2.663, 16.475], [0.569, 4.34, 13.105], [8.339, 3.732, 8.277], [0.473, 3.254, 11.937], [3.242, 3.494, 8.464], [4.696, 9.592, 7.02], [5.389, 7.23, 6.25], [7.774, 2.646, 5.901], [4.857, 0.524, 6.319], [4.173, 8.086, 6.928], [8.194, 5.371, 10.497], [3.883, 7.493, 8.421], [3.593, 0.827, 5.335], [8.605, 3.874, 9.942], [3.381, 1.365, 16.202], [8.783, 6.826, 11.128], [1.544, 5.079, 7.289], [6.196, 0.616, 5.42], [7.775, 2.594, 10.658], [10.368, 2.057, 12.933], [9.922, 7.364, 10.04], [0.556, 6.672, 5.562], [9.237, 0.59, 9.636], [1.856, 2.706, 11.362], [10.387, 0.167, 5.688], [2.803, 8.039, 6.067], [2.924, 4.26, 7.058], [8.134, 0.971, 10.769], [10.269, 0.291, 7.298], [4.969, 2.723, 21.586], [8.419, 6.719, 16.249], [6.074, 4.442, 23.068], [4.245, 9.439, 16.948], [1.8, 6.188, 24.045], [4.988, 6.148, 21.588], [3.018, 4.084, 16.279], [10.1, 3.447, 14.839], [7.71, 4.763, 16.069], [3.018, 7.79, 17.202], [2.14, 9.584, 18.342], [8.415, 7.902, 22.177], [9.485, 0.939, 23.823], [8.434, 0.981, 22.137], [3.121, 0.862, 20.182], [6.073, 0.941, 23.075], [8.271, 2.689, 24.17], [3.129, 7.94, 24.006], [6.962, 6.194, 22.45], [10.06, 10.232, 14.288], [2.226, 2.292, 18.169], [1.8, 9.685, 24.049], [4.077, 7.921, 22.162], [6.963, 2.69, 22.45], [1.633, 2.524, 20.121], [8.269, 6.184, 24.165], [5.87, 5.646, 15.67], [10.184, 3.045, 19.905], [9.257, 8.228, 18.271], [8.325, 4.331, 14.222], [9.486, 4.44, 23.81], [10.093, 5.908, 19.579], [7.141, 1.569, 16.847], [3.125, 0.937, 23.996], [0.048, 2.682, 23.107], [5.054, 9.681, 21.571], [6.963, 9.691, 22.453], [8.466, 4.479, 22.062], [2.532, 6.165, 22.194], [8.268, 9.685, 24.176], [0.047, 6.187, 23.109], [0.047, 9.685, 23.118], [6.072, 7.941, 23.077], [0.76, 4.435, 24.883], [4.006, 4.445, 22.163], [4.083, 0.937, 22.151], [1.609, 6.322, 20.218], [8.621, 4.45, 19.897], [3.764, 0.559, 18.003], [1.042, 2.285, 15.705], [9.485, 7.94, 23.819], [8.979, 7.829, 20.177], [3.127, 4.441, 23.995], [0.409, 0.637, 20.245], [8.504, 0.822, 18.224], [2.602, 9.729, 22.2], [2.997, 7.883, 20.375], [2.539, 4.41, 20.284], [10.239, 6.681, 17.269], [4.519, 6.926, 17.995], [0.759, 0.94, 24.892], [8.892, 1.105, 20.092], [5.555, 1.288, 18.187], [6.278, 3.179, 16.039], [7.796, 4.499, 18.123], [1.799, 2.686, 24.043], [0.758, 7.934, 24.89], [7.94, 9.665, 20.471], [1.772, 9.602, 20.291], [7.584, 6.285, 20.41], [7.563, 2.683, 20.444], [2.477, 2.585, 22.117], [1.129, 6.663, 13.914], [0.431, 8.094, 20.674], [4.78, 4.437, 18.007], [6.09, 3.379, 13.393], [0.876, 7.896, 16.26], [2.674, 9.05, 10.795], [8.704, 0.412, 12.174], [0.031, 0.008, 16.735], [1.73, 6.514, 18.275], [4.575, 10.253, 14.366], [8.149, 8.455, 14.038], [4.71, 5.752, 13.32], [6.899, 0.08, 15.654], [8.814, 2.56, 16.082], [6.595, 8.328, 17.378], [10.338, 4.986, 16.076]]}, "structure_after_r2SCAN": {"cell_angstrom": [10.5, 10.5, 30.0], "elements": "O O Si O Si Si Si O O O O Si O O O O O O O Si O Si O Si O Si Si O O Si O Si O O O O O Si O O Si O Si Si O O Si O O O O Si Si O O O Si O Si O O O O O O O O Si O Si Si O O O O O Hf O O Hf Hf Hf O O Hf O O O O O Hf O O Hf Hf Hf Hf O O O O O Hf O Hf O O O Hf O O O O O O O Hf Hf Hf Hf Hf O Hf Hf O O O O O O Hf O O Hf O O O Hf O O Hf O O O Ba O Ba Ba O Ba O Ba O Ba Ba O O O Ba O", "tags": "1010111001001001011010101001001001000011101110100000010011100111011000101121211111112112222112121211112112212112222211111121211111112111122111111111111111111111", "positions_angstrom": [[3.627, 1.519, 10.013], [4.858, 1.587, 7.577], [5.166, 7.046, 9.355], [4.294, 5.002, 6.655], [10.16, 0.302, 12.806], [3.333, 2.475, 11.385], [4.796, 6.537, 14.704], [9.667, 4.363, 6.059], [8.791, 8.791, 8.203], [5.632, 7.885, 14.582], [9.619, 6.216, 7.723], [8.195, 3.984, 6.68], [4.883, 6.372, 10.751], [8.882, 0.385, 5.108], [7.023, 5.058, 6.324], [10.025, 3.622, 10.574], [2.601, 3.229, 5.843], [3.965, 1.703, 12.606], [3.911, 4.042, 11.392], [2.325, 1.642, 5.944], [0.813, 10.117, 11.953], [7.65, 1.052, 5.954], [3.307, 6.946, 15.26], [9.894, 7.629, 8.459], [5.136, 9.153, 11.904], [5.708, 5.776, 6.912], [1.197, 8.036, 6.183], [9.293, 6.708, 12.546], [0.794, 8.129, 7.781], [0.125, 5.529, 6.629], [5.862, 8.476, 9.438], [8.999, 10.402, 8.208], [2.305, 1.253, 7.547], [2.492, 6.505, 11.68], [0.942, 1.291, 5.202], [7.701, 0.554, 7.506], [5.988, 5.991, 8.499], [3.509, 1.893, 8.454], [6.77, 0.101, 10.442], [7.569, 8.031, 11.224], [3.825, 5.659, 11.767], [0.524, 9.231, 5.331], [6.328, 9.084, 10.869], [2.225, 2.501, 16.419], [0.49, 4.258, 13.105], [8.339, 3.732, 8.277], [0.384, 3.204, 11.91], [3.242, 3.494, 8.464], [4.696, 9.592, 7.02], [5.389, 7.23, 6.25], [7.774, 2.646, 5.901], [4.857, 0.524, 6.319], [4.173, 8.086, 6.928], [8.12, 5.39, 10.433], [3.883, 7.493, 8.421], [3.593, 0.827, 5.335], [8.544, 3.88, 9.936], [3.205, 1.209, 16.134], [8.719, 6.82, 11.092], [1.544, 5.079, 7.289], [6.196, 0.616, 5.42], [7.721, 2.588, 10.618], [10.275, 1.982, 12.863], [9.901, 7.355, 10.041], [0.556, 6.672, 5.562], [9.226, 0.604, 9.629], [1.743, 2.654, 11.278], [10.387, 0.167, 5.688], [2.803, 8.039, 6.067], [2.924, 4.26, 7.058], [8.081, 0.972, 10.732], [10.269, 0.291, 7.298], [4.736, 2.455, 21.5], [8.209, 6.61, 16.217], [5.834, 4.174, 22.976], [4.07, 9.285, 16.884], [1.559, 5.921, 23.953], [4.756, 5.88, 21.491], [2.863, 3.919, 16.262], [9.924, 3.313, 14.78], [7.564, 4.652, 16.03], [2.848, 7.635, 17.144], [1.949, 9.371, 18.254], [8.173, 7.647, 22.09], [9.244, 0.672, 23.731], [8.19, 0.71, 22.05], [2.908, 0.616, 20.095], [5.832, 0.674, 22.984], [8.03, 2.422, 24.078], [2.889, 7.672, 23.915], [6.722, 5.926, 22.358], [9.948, 10.164, 14.246], [2.016, 2.084, 18.092], [1.559, 9.418, 23.957], [3.845, 7.656, 22.077], [6.723, 2.423, 22.359], [1.422, 2.275, 20.04], [8.028, 5.916, 24.074], [5.698, 5.477, 15.543], [9.982, 2.797, 19.848], [9.11, 8.055, 18.24], [8.14, 4.158, 14.176], [9.246, 4.172, 23.718], [9.898, 5.672, 19.531], [6.975, 1.431, 16.786], [2.885, 0.67, 23.904], [-0.192, 2.414, 23.015], [4.823, 9.415, 21.47], [6.723, 9.424, 22.362], [8.231, 4.216, 21.977], [2.306, 5.906, 22.105], [8.028, 9.418, 24.084], [-0.193, 5.92, 23.018], [-0.194, 9.418, 23.026], [5.832, 7.674, 22.985], [0.519, 4.167, 24.791], [3.764, 4.18, 22.071], [3.854, 0.67, 22.074], [1.408, 6.079, 20.124], [8.432, 4.202, 19.83], [3.576, 0.388, 17.94], [0.869, 2.16, 15.638], [9.244, 7.672, 23.727], [8.786, 7.565, 20.115], [2.887, 4.174, 23.903], [0.191, 0.38, 20.135], [8.293, 0.586, 18.15], [2.377, 9.468, 22.114], [2.792, 7.634, 20.274], [2.344, 4.159, 20.189], [10.075, 6.545, 17.189], [4.363, 6.773, 17.906], [0.519, 0.672, 24.8], [8.674, 0.845, 20.016], [5.364, 1.109, 18.111], [6.103, 3.059, 16.041], [7.611, 4.295, 18.064], [1.558, 2.419, 23.951], [0.518, 7.666, 24.798], [7.702, 9.401, 20.383], [1.564, 9.354, 20.203], [7.371, 6.022, 20.334], [7.351, 2.433, 20.357], [2.242, 2.327, 22.031], [1.011, 6.621, 13.787], [0.234, 7.85, 20.629], [4.622, 4.274, 17.985], [5.783, 3.35, 13.517], [0.684, 7.755, 16.163], [2.636, 9.067, 10.733], [8.621, 0.346, 12.123], [-0.118, -0.108, 16.708], [1.526, 6.345, 18.188], [4.402, 10.142, 14.307], [8.007, 8.404, 14.031], [4.524, 5.723, 13.258], [6.722, -0.019, 15.562], [8.658, 2.412, 16.046], [6.413, 8.268, 17.405], [10.106, 4.852, 16.022]]}, "run_times": ["melt and quench of 2 cells with the learned potential PET-MAD, 64 runs (160 atoms): 2,282 to 7,462 s each on 4 vCPUs (AMD EPYC, Intel Xeon).", "r²SCAN relaxation, 126 runs (160 atoms): 100 to 864 s each on 16 vCPUs (AMD EPYC, Intel Xeon).", "HSE06 single point, 4 runs (160 atoms): 441 to 710 s each on 16 vCPUs (AMD EPYC, Intel Xeon)."]}